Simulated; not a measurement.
{"formula": "Mg4Au3Zn", "space_group": "P4/mmm", "property": "relaxed structure and formation energy", "method": {"name": "r²SCAN", "program": "dft", "known_error": "On alloys and other crystals with few anions or none in our tests, it missed measured formation enthalpies by 0.05 eV per atom and volumes by 1.5% on average. Its competing phases and elements may have used any of our builds. Put on one zero, their energies agreed within 0.13 meV per atom in nine of ten, but about one magnetic run in fifty ended in another state."}, "notes": ["A learned potential took the relaxation's first steps, and DFT finished it. No distortion of lower symmetry was looked for, except any that an order of spins or orbitals brings, so the crystal may be unstable against one.", "The values with spin–orbit coupling rest on a further run, with no atom moved. All the others leave it out.", "The hull is built from a list of measured and predicted phases of these elements, in the same method. Most of those were relaxed by a learned potential and then loosely by DFT, which in a few left the potential's cell as it was.", "In our tests the cohesive energies of 22 transition metals missed by 0.4 eV per atom on average, and a compound carries its elements' errors in proportion.", "The states at the Fermi level are averaged over about 0.1 eV.", "A label such as Mg1 counts that element's sites, in the structure's order.", "The formation energy is relative to hcp Mg, fcc Au and hcp Zn.", "Our list of phases has no other structure of this formula, so none was compared."], "structure": {"cell": {"a": 3.29, "c": 12.876}, "sites": [["Mg", "2g", 0, 0, 0.1254], ["Mg", "2g", 0, 0, 0.373], ["Au", "1c", 0.5, 0.5, 0], ["Au", "2h", 0.5, 0.5, 0.2529], ["Zn", "1d", 0.5, 0.5, 0.5]], "relaxed_in": "r²SCAN", "before_relaxation": {"source": "a calculated one from the Alexandria database", "space_group": "P4/mmm", "cell": {"a": 3.291, "c": 13.353}, "sites": [["Mg", "2g", 0, 0, 0.1236], ["Mg", "2g", 0, 0, 0.3683], ["Au", "1c", 0.5, 0.5, 0], ["Au", "2h", 0.5, 0.5, 0.2493], ["Zn", "1d", 0.5, 0.5, 0.5]]}}, "values": {"formation_energy_eV_per_atom": -0.481, "energy_above_hull_meV_per_atom": 29, "cohesive_energy_eV_per_atom": 2.8, "band_gap_eV": 0.0, "states_at_fermi_level_per_eV_per_atom": 0.29, "unenhanced_sommerfeld_coefficient_mJ_per_K2_per_mol_of_atoms": 0.68, "density_g_per_cm3": 8.98, "volume_Å3_per_atom": 17.43, "magnetic_order": "none", "formation_energy_with_spin_orbit_eV_per_atom": -0.488, "band_gap_with_spin_orbit_eV": 0.0, "states_at_fermi_level_with_spin_orbit_per_eV_per_atom": 0.29, "dimensions_of_bonding": 3, "is_polar": false, "nearest_neighbours_Å": {"Mg–Au": 2.79, "Mg–Zn": 2.84}, "neighbours": {"Mg1": "8 Au (4 at 2.83 and 4 at 2.85 Å) and 6 Mg (1 at 3.19, 1 at 3.23 and 4 at 3.29 Å)", "Mg2": "4 Au at 2.79 Å, 4 Zn at 2.84 Å and 6 Mg (1 at 3.19, 1 at 3.27 and 4 at 3.29 Å)", "Au1": "8 Mg at 2.83 Å and 6 Au (2 at 3.26 and 4 at 3.29 Å)", "Au2": "8 Mg (4 at 2.79 and 4 at 2.85 Å), 1 Zn at 3.18 Å and 5 Au (1 at 3.26 and 4 at 3.29 Å)", "Zn": "8 Mg at 2.84 Å, 2 Au at 3.18 Å and 4 Zn at 3.29 Å"}, "lowest_mixture_of_other_formulas": [{"formula": "MgAu", "space_group": "Pm-3m", "share_of_atoms": 0.417, "formation_energy_eV_per_atom": -0.61, "structure_is_from": "the Materials Project"}, {"formula": "Mg5Au3", "space_group": "I4/mcm", "share_of_atoms": 0.333, "formation_energy_eV_per_atom": -0.542, "structure_is_from": "Alexandria"}, {"formula": "Mg2AuZn3", "space_group": "R-3m", "share_of_atoms": 0.25, "formation_energy_eV_per_atom": -0.299, "structure_is_by_analogy": true}], "energy_above_that_mixture_meV_per_atom": 29}, "notes_on_the_results": {"notes": ["The relaxed crystal is itself among the listed phases, one from Alexandria.", "No lower state came from starting with parallel spins."]}, "run_times": {"relaxation_and_ground_state": ["The learned potential PET-MAD, first guess at the structure, which DFT may not use (8 atoms): 11 s on 4 vCPUs (AMD EPYC).", "r²SCAN single point, 5 runs (8 atoms): from 10 s (64 k-points, spin-polarised) to 18 s (676 k-points) on 4 vCPUs (AMD EPYC), summing to 67 s.", "r²SCAN relaxation (8 atoms, 256 k-points, 5 steps): 18 s on 4 vCPUs (AMD EPYC).", "r²SCAN single point with band energies (8 atoms, 324 k-points, bands at 169 k-points): 17 s on 4 vCPUs (AMD EPYC).", "r²SCAN single point with density of states (8 atoms, 243 k-points, 1,944-point k-mesh for the density of states): 13 s on 4 vCPUs (AMD EPYC).", "r²SCAN+SOC single point with density of states (8 atoms, 243 k-points, 1,944-point k-mesh for the density of states): 22 s on 16 vCPUs (AMD EPYC).", "Together these used 14 vCPU-minutes."]}}